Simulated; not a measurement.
{"formula": "Ti3Nb2", "space_group": "I4/mmm", "property": "relaxed structure and formation energy", "method": {"name": "r²SCAN", "program": "dft", "known_error": "On alloys and other crystals with few anions or none in our tests, it missed measured formation enthalpies by 0.05 eV per atom and volumes by 1.5% on average. Its competing phases and elements may have used any of our builds. Put on one zero, their energies agreed within 0.13 meV per atom in nine of ten, but about one magnetic run in fifty ended in another state."}, "notes": ["A learned potential took the relaxation's first steps, and DFT finished it. No distortion of lower symmetry was looked for, except any that an order of spins or orbitals brings, so the crystal may be unstable against one.", "The hull is built from a list of measured and predicted phases of these elements, in the same method. Most of those were relaxed by a learned potential and then loosely by DFT, which in a few left the potential's cell as it was.", "In our tests the cohesive energies of 22 transition metals missed by 0.4 eV per atom on average, and a compound carries its elements' errors in proportion.", "The states at the Fermi level are averaged over about 0.1 eV.", "A label such as Ti1 counts that element's sites, in the structure's order.", "The formation energy is relative to ω-Ti (lower in r²SCAN than its usual form) and bcc Nb.", "Our list of phases has no other structure of this formula, so none was compared."], "caution": "Some of these results are doubtful; see the notes after them.", "values": {"formation_energy_eV_per_atom": 0.078, "energy_above_hull_meV_per_atom": 78, "cohesive_energy_eV_per_atom": 5.31, "band_gap_eV": 0.0, "states_at_fermi_level_per_eV_per_atom": 1.21, "unenhanced_sommerfeld_coefficient_mJ_per_K2_per_mol_of_atoms": 2.85, "density_g_per_cm3": 6.16, "volume_Å3_per_atom": 17.76, "magnetic_order": "antiferromagnetic", "kind_of_order_is_decided_in_this_method": true, "net_moment_μB_per_formula_unit": 0.0, "dimensions_of_bonding": 3, "is_polar": false, "nearest_neighbours_Å": {"Ti–Nb": 2.81}, "neighbours": {"Ti1": "8 Nb at 2.85 Å and 6 Ti (2 at 3.14 and 4 at 3.33 Å)", "Ti2": "5 Nb (4 at 2.81 and 1 at 3.25 Å) and 9 Ti (4 at 2.92, 1 at 3.14 and 4 at 3.33 Å)", "Nb": "9 Ti (4 at 2.81, 4 at 2.85 and 1 at 3.25 Å) and 5 Nb (1 at 3.20 and 4 at 3.33 Å)"}, "lowest_mixture_of_other_formulas": [{"formula": "Ti", "share_of_atoms": 0.6}, {"formula": "Nb", "share_of_atoms": 0.4}], "energy_above_that_mixture_meV_per_atom": 78}, "structure": {"cell": {"a": 3.334, "c": 15.979}, "sites": [["Ti", "2a", 0, 0, 0], ["Ti", "4e", 0, 0, 0.1964], ["Nb", "4e", 0, 0, 0.3998]], "relaxed_in": "r²SCAN", "before_relaxation": {"source": "a calculated one from the Alexandria database", "space_group": "I4/mmm", "cell": {"a": 3.451, "c": 14.665}, "sites": [["Ti", "2a", 0, 0, 0], ["Ti", "4e", 0, 0, 0.1982], ["Nb", "4e", 0, 0, 0.3971]]}}, "notes_on_the_results": {"notes": ["Only some starts reach its moments, and DFT often gives such a metal moments that the real one lacks, so this one's may not be real.", "In its magnetic order, a distortion strains the crystal by up to 0.3%, which is averaged out in the structure that is given."]}, "run_times": {"relaxation_and_ground_state": ["The learned potential PET-MAD, first guess at the structure, which DFT may not use (5 atoms): 10 s on 4 vCPUs (Intel Xeon).", "r²SCAN single point, 31 runs: from 7 s (5 atoms, 576 k-points, light settings) to 33 s (10 atoms, 256 k-points, spin-polarised, light settings) on 4 vCPUs, summing to 7.7 min.", "r²SCAN single point, 6 runs (10 atoms): from 14 s (288 k-points, spin-polarised, light settings) to 74 s (512 k-points, spin-polarised) on 16 vCPUs (AMD EPYC), summing to 2.6 min.", "r²SCAN relaxation, 10 runs: from 8 s (5 atoms, 1,125 k-points, 5 steps) to 39 s (10 atoms, 512 k-points, spin-polarised, 5 steps) on 16 vCPUs (AMD EPYC), summing to 2.9 min.", "r²SCAN relaxation (5 atoms, 1,024 k-points, 4 steps): 17 s on 4 vCPUs (AMD EPYC).", "r²SCAN single point (10 atoms, 288 k-points, spin-polarised, light settings): 42 s on 4 vCPUs (AMD EPYC).", "r²SCAN single point with band energies (10 atoms, 512 k-points, bands at 238 k-points, spin-polarised): 98 s on 16 vCPUs (AMD EPYC).", "Together these used 2.5 vCPU-hours."]}}